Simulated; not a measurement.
{"formula": "Y4PtPS2", "space_group": "P2/m", "property": "plasma frequency and Fermi velocity", "method": {"name": "r²SCAN", "program": "The DFT code and BoltzTraP2 26.3.1", "known_error": "In our tests on 28 metals, its plasma frequencies missed the measured ones by 13% in the median and were mostly too high, most of all in the magnets Fe and FeSn, at 1.7 and 2.6 times the measured."}, "notes": ["BoltzTraP2 interpolated the bands from 2322 irreducible k-points. The sums over the Fermi surface are at 300 K, without spin–orbit coupling. The plasma frequency is Drude's, unscreened. All electrons are taken to have one mean free path λ, which isn't calculated. Correlations that make electrons heavier are left out."], "values": {"plasma_frequency_eV": 2.67, "rms_fermi_velocity_1e5_m_per_s": 3.4, "resistivity_times_mean_free_path_1e-16_ohm_m2": 24.7, "lowest_plasma_frequency_eV": 2.28, "highest_plasma_frequency_eV": 2.93, "resistivity_times_mean_free_path_along_best_axis_1e-16_ohm_m2": 21.3, "resistivity_times_mean_free_path_along_worst_axis_1e-16_ohm_m2": 33.0}, "structure": {"cell": {"a": 6.902, "b": 3.959, "c": 6.988, "beta": 109.07}, "sites": [["Y", "2m", 0.2536, 0, 0.7548], ["Y", "2n", 0.2487, 0.5, 0.2463], ["Pt", "1a", 0, 0, 0], ["P", "1e", 0.5, 0.5, 0], ["S", "1f", 0, 0.5, 0.5], ["S", "1g", 0.5, 0, 0.5]], "relaxed_in": "r²SCAN", "starting_structure": "a calculated one from the Alexandria database"}, "ground_state": {"method": "r²SCAN", "program": "dft", "energy_above_hull_meV_per_atom": 86, "magnetic_order": "none"}, "notes_on_the_results": {"notes": ["The plasma frequency is 2.93 eV along b, 2.75 at 10° from [101] and 2.28 at 10° from [10−1], with a root mean square of 2.67. On their own k-mesh, these sums have 0.53 states per eV and atom at the Fermi level.", "The resistivity times λ is 21.3 × 10⁻¹⁶ Ω m² along b, 22.7 at 12° from [101] and 33.0 at 11° from [10−1], with a harmonic mean of 24.7."]}, "run_times": {"this_property": ["r²SCAN single point with band energies, 7 runs (8 atoms, 250 k-points): from 9 s (bands at 113 k-points) to 35 s (bands at 2,322 k-points) on 16 vCPUs (AMD EPYC), summing to 1.8 min.", "BoltzTraP2, band interpolation and Boltzmann transport, 4 runs (8 atoms, 3 bands): from 3 s (113 irreducible k-points) to 27 s (2,322 irreducible k-points) on 4 vCPUs (AMD EPYC), summing to 40 s.", "Together these used 32 vCPU-minutes."]}}